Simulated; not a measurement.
{"formula": "Hf2Al3", "space_group": "Fdd2", "property": "plasma frequency and Fermi velocity", "method": {"name": "r²SCAN", "program": "The DFT code and BoltzTraP2 26.3.1", "known_error": "In our tests on 28 metals, its plasma frequencies missed the measured ones by 13% in the median and were mostly too high, most of all in the magnets Fe and FeSn, at 1.7 and 2.6 times the measured."}, "notes": ["BoltzTraP2 interpolated the bands from 520 irreducible k-points. The sums over the Fermi surface are at 300 K, without spin–orbit coupling. The plasma frequency is Drude's, unscreened. All electrons are taken to have one mean free path λ, which isn't calculated. Correlations that make electrons heavier are left out."], "values": {"plasma_frequency_eV": 3.42, "rms_fermi_velocity_1e5_m_per_s": 4.2, "resistivity_times_mean_free_path_1e-16_ohm_m2": 18.7, "lowest_plasma_frequency_eV": 2.78, "highest_plasma_frequency_eV": 4.13, "resistivity_times_mean_free_path_along_best_axis_1e-16_ohm_m2": 13.7, "resistivity_times_mean_free_path_along_worst_axis_1e-16_ohm_m2": 25.7}, "structure": {"cell": {"a": 9.491, "b": 13.766, "c": 5.496}, "sites": [["Hf", "16b", 0.0665, 0.1971, 0], ["Al", "8a", 0, 0, 0.1347], ["Al", "16b", 0.068, 0.1147, 0.5084]], "relaxed_in": "r²SCAN", "starting_structure": "a calculated one from the Materials Project"}, "ground_state": {"method": "r²SCAN", "program": "dft", "energy_above_hull_meV_per_atom": 20, "magnetic_order": "none"}, "notes_on_the_results": {"notes": ["The plasma frequency is 4.13 eV along c, 3.22 along a and 2.78 along b, with a root mean square of 3.42.", "The resistivity times λ is 13.7 × 10⁻¹⁶ Ω m² along c, 20.7 along a and 25.7 along b, with a harmonic mean of 18.7."]}, "run_times": {"this_property": ["r²SCAN single point with band energies, 5 runs (10 atoms, 245 k-points): from 9 s (bands at 88 k-points) to 24 s (bands at 520 k-points) on 16 vCPUs, summing to 78 s.", "BoltzTraP2, band interpolation and Boltzmann transport, 3 runs (10 atoms): from 4 s (4 bands, 88 irreducible k-points) to 7 s (4 bands, 520 irreducible k-points) on 4 vCPUs (AMD EPYC), summing to 15 s.", "Together these used 22 vCPU-minutes."]}}